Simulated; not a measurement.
{"formula": "Ge2SiS4", "space_group": "P2_1/c", "property": "point defect", "of": {"defect": "S on Ge's site", "site": ["Ge", "4e", 0.0347, 0.1679, 0.2803]}, "method": {"name": "r²SCAN+rVV10 supercell at one k-point, searched from several starting structures in PBEsol, corrected for its size, and set against HSE06's band edges", "program": "VASP 6.6.1, with our DFT code for the band edges and the permittivity, and pydefect 0.10.1 for the correction"}, "notes": ["Charges from +2 to −2 were calculated, in a supercell of 56 atoms whose images lie 10.9 Å apart. There, at one mean-value k-point, away from Γ, VASP relaxed 20 defect structures with PBEsol, and then, with r²SCAN+rVV10, the best at each charge that the defect held. A relaxation stops, often at its first step in the second functional, once it is predicted to gain under 4 meV more in the first or 8 meV in the second, and that gain is counted. One that runs out of steps may have up to 50 meV left. The size correction (after Kumagai and Oba) uses a static permittivity of 11.1 to 12.5 by axis. Of two sites it is on the one that is lowest at a charge of +2, by 0.38 eV in PBEsol. Its other charges were started only there, and on another site its levels may differ.", "The remaining notes are on the crystal's structure and ground state.", "The gap in r²SCAN+rVV10 is typically 20 to 30% too narrow, by our tests."], "caution": "Some of these results are doubtful; see the notes after them.", "values": {"host_band_gap_eV": 3.04, "stable_charges": [2, 0, -2], "transition_levels": [{"charges": "+2/0", "above_valence_band_eV": 0.4, "below_conduction_band_eV": 2.64}, {"charges": "0/-2", "above_valence_band_eV": 1.42, "below_conduction_band_eV": 1.63}], "formation_energy_with_fermi_level_at_valence_band_top_eV": {"+2": 1.13, "+1": 1.67, "0": 1.94, "-1": 3.51, "-2": 4.77}, "formation_energy_with_fermi_level_in_mid_gap_eV": 1.73, "growth_for_these_energies": {"favours_the_defect": "most", "chemical_potentials_from_elements_at_0_K_eV": {"S": -0.6, "Ge": 0.0}, "in_equilibrium_with": ["the phases into which the crystal would decompose, in its place", "elemental Ge", "solid GeS₂ from the Materials Project"]}, "capture_of_a_carrier": {"charge_before": -1, "captures": "hole", "zero_phonon_line_eV": 1.57, "relaxation_energy_eV": 1.38, "mean_phonon_energy_meV": 11, "huang_rhys_factor": 130.4, "classical_barrier_to_nonradiative_capture_eV": 0.01, "emission_peak_if_radiative_eV": null, "emission_width_at_300_K_eV": null}}, "structure": {"cell": {"a": 8.015, "b": 8.38, "c": 10.923, "beta": 117.37}, "sites": [["Ge", "4e", 0.0347, 0.1679, 0.2803], ["Ge", "4e", 0.4754, 0.747, 0.9026], ["Si", "4e", 0.1997, 0.7179, 0.5298], ["S", "4e", 0.0659, 0.1902, 0.6043], ["S", "4e", 0.1939, 0.6237, 0.7101], ["S", "4e", 0.2487, 0.5411, 0.4064], ["S", "4e", 0.4319, 0.6296, 0.0857]], "relaxed_in": "r²SCAN+rVV10", "starting_structure": "a guess, made by putting other elements into another crystal's structure, and relaxing or resizing it with learned potentials"}, "ground_state": {"method": "r²SCAN+rVV10", "program": "our DFT code", "energy_above_hull_meV_per_atom": 56, "magnetic_order": "none"}, "notes_on_the_results": {"notes": ["Aligned by the mean electrostatic potential, HSE06's valence-band top lies 0.28 eV below r²SCAN+rVV10's, and its conduction-band bottom 0.27 eV above r²SCAN+rVV10's, whose gap is 2.49 eV with the supercell's settings. Unless it is said below, a deep level stays put while those edges move, so its depth changes by that edge's shift.", "The level (+2/0) takes more than one electron at once (negative U), and there the charge +1 lies 0.14 eV higher. The level (0/−2) takes more than one electron at once (negative U), and there the charge −1 lies 0.15 eV higher.", "At a charge of +2, it has 3 S at 2.08 to 2.12 Å, where Ge had 3 S at 2.37 to 2.57 Å, and lies 0.7 Å off the site, and one Ge atom has moved 1.3 Å away from the defect's site. At a charge of 0, it has 2 S at 2.03 to 2.13 Å, where Ge had 3 S at 2.37 to 2.57 Å (of which 1 S is now 3.17 Å away), and lies 0.4 Å off the site. At a charge of −2, it has 1 S at 2.08 Å and 1 Ge at 2.31 Å, where Ge had 3 S at 2.37 to 2.57 Å (of which 2 S are now 3.23 to 3.36 Å away), and lies 0.5 Å off the site, and one Ge atom has moved 1.2 Å towards the defect's site.", "These energies put the crystal 56 meV per atom above its competing phases of other formulas, so it is taken as level with them, which narrows the chemical potentials' range or fixes them.", "At a charge of −1 the defect can capture a hole from the valence-band top, which frees 1.57 eV. The atoms then move, by 12.1 amu^½ Å in mass-weighted distance, and give 1.38 eV to phonons, so the emission peaks at 0.19 eV. Of that relaxation, 0.10 eV is the correction for the cell's size, mostly for the ions' polarisation beyond it. The motion and its forces are only those within the cell. By the forces that set off that motion, the phonons' mean energy is 11 meV, and so the Huang–Rhys factor is 130. That makes the band 0.28 eV wide at half its height in the cold, and 0.63 eV at 300 K. The two states' parabolas cross 0.01 eV up, which is the classical barrier to capture without light. Any error in HSE06's gap passes into these energies. This capture is at the level (0/−1), 1.57 eV above the valence-band top and 1.48 eV below the conduction-band bottom. That isn't among the levels above, since the state at a charge of −1 misses being stable by 0.15 eV where it comes nearest. In that state, with one unpaired electron and 56% of the atoms' spin on one S, it has 1 S at 2.00 Å, where Ge had 3 S at 2.37 to 2.57 Å (of which 2 S are now 3.09 to 3.22 Å away), and lies 0.5 Å off the site, and one Ge atom has moved 0.9 Å towards the defect's site. Stiff modes rule the phonons' mean energy, so the Huang–Rhys factor is a lower bound. By these energies so much of what the capture frees goes to phonons that it would hardly give light, so its peak and width are only for information. In our tests in GaN, this method's emission peaks were 0.15 to 0.9 eV too low.", "At a charge of −2 at least one starting structure didn't settle, or rearranged the whole cell, and is left out.", "With the Fermi level less than 0.66 eV below the conduction-band bottom its energy is below zero, so it would form until it had pushed the Fermi level back. No growth is in equilibrium with so unstable a crystal. Its own atoms' chemical potentials are on average 0.06 eV higher than those that are used, and one element's may be many times that, which would shift the formation energies, but not the levels.", "Only the nearest neighbours are listed, so longer bonds may be left out. HSE06 often makes so wide a gap too narrow, by a few tenths of an eV or, in the widest, by over 2 eV, so levels may lie further from one edge or both than is given, and one just inside the true gap may be missed. The edges' error also passes into the formation energies of charged states, and of those with a shallow or localised carrier."], "on_the_method": {"known_error": "This sort of defect wasn't checked systematically, but donors' levels deeper than 0.1 eV were 0.4 eV from measured ones on average, and anion vacancies' 0.6 eV; formation energies were 0.5 eV off for Schottky and Frenkel pairs, nearly all in halides, and a like calculation of neutral oxygen vacancies was 0.8 eV off."}}, "run_times": {"this_property": ["Our DFT code, r²SCAN single point (28 atoms, 16 k-points): 12 s on 4 vCPUs (AMD EPYC).", "Our DFT code, r²SCAN single point (28 atoms, 60 k-points): 12 s on 16 vCPUs (AMD EPYC).", "Our DFT code, r²SCAN single point with band energies, 3 runs (28 atoms, 16 k-points): from 14 s (bands at 34 k-points) to 20 s (bands at 50 k-points) on 16 vCPUs (AMD EPYC), summing to 51 s.", "Our DFT code, HSE06 single point with band energies (28 atoms, 20 k-points, bands at 3 k-points): 3.9 min on 32 vCPUs (AMD EPYC).", "Our DFT code, r²SCAN single point with band energies (28 atoms, 30 k-points, bands at 4 k-points): 8 s on 16 vCPUs (AMD EPYC).", "Our DFT code, r²SCAN DFPT Γ-point phonons, permittivity and Born charges with their ground state (28 atoms, 24 k-points, further k-points of its own for the field's response): 1.9 min on 16 vCPUs (AMD EPYC).", "pydefect, finite-size charge corrections, 20 runs: 2 to 3 s each on 4 vCPUs (AMD EPYC), summing to 42 s.", "Its runs, timed or not, include those on the perfect crystal, and any on an element, but not those behind its hull of competing phases."]}}